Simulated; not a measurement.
{"formula": "SrLaIn4", "space_group": "F-43m", "property": "Bader charges", "method": {"name": "r²SCAN, with Bader's analysis of the density", "program": "our DFT code", "known_error": "In our tests on over 100 crystals, our DFT code's and VASP's mean charges of an element differed by 0.01 e in the median, and by about 0.3 e at most, in perchlorates, where our DFT code's match a calculation with all the electrons."}, "notes": ["A Bader charge is not an oxidation state: in a salt it's usually smaller, and in an alloy it also counts how the atoms share the space.", "Our own script averages the atoms' charges, and gives any maximum of the density on a bond between two like atoms of a non-metal or metalloid to those atoms.", "Electrons between the atoms, as in an electride, count as an atom's unless the density has a maximum there."], "structure": {"cell": {"a": 8.756}, "sites": [["Sr", "4a", 0, 0, 0], ["La", "4c", 0.25, 0.25, 0.25], ["In", "16e", 0.6248, 0.6248, 0.6248]], "relaxed_in": "r²SCAN", "starting_structure": "a calculated one from the Alexandria database"}, "values": {"mean_charges_e": {"Sr": 1.25, "La": 1.22, "In": -0.62}, "mean_basin_volumes_Å3": {"Sr": 21.0, "La": 27.6, "In": 29.8}}, "ground_state": {"method": "r²SCAN", "program": "our DFT code", "energy_above_hull_meV_per_atom": 91, "magnetic_order": "none"}, "run_times": {"this_property": ["Our DFT code, r²SCAN single point with Bader charges (6 atoms, 8×8×8 k-mesh): 14 s on 4 vCPUs (Intel Xeon)."]}}